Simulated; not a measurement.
{"formula": "LaNi5Si3", "space_group": "Cmcm", "property": "plasma frequency and Fermi velocity", "method": {"name": "r²SCAN", "program": "The DFT code and BoltzTraP2 26.3.1", "known_error": "In our tests on 28 metals, its plasma frequencies missed the measured ones by 13% in the median and were mostly too high, most of all in the magnets Fe and FeSn, at 1.7 and 2.6 times the measured."}, "notes": ["BoltzTraP2 interpolated the bands from 949 irreducible k-points. The sums over the Fermi surface are at 300 K, without spin–orbit coupling. The plasma frequency is Drude's, unscreened. All electrons are taken to have one mean free path λ, which isn't calculated. Correlations that make electrons heavier are left out."], "values": {"plasma_frequency_eV": 2.68, "rms_fermi_velocity_1e5_m_per_s": 3.03, "resistivity_times_mean_free_path_1e-16_ohm_m2": 22.5, "lowest_plasma_frequency_eV": 2.35, "highest_plasma_frequency_eV": 3.07, "resistivity_times_mean_free_path_along_best_axis_1e-16_ohm_m2": 17.3, "resistivity_times_mean_free_path_along_worst_axis_1e-16_ohm_m2": 27.5}, "structure": {"cell": {"a": 3.697, "b": 11.688, "c": 11.613}, "sites": [["La", "4c", 0, 0.164, 0.25], ["Ni", "4a", 0, 0, 0], ["Ni", "8f", 0, 0.196, 0.5658], ["Ni", "8f", 0, 0.4496, 0.1455], ["Si", "4c", 0, 0.8898, 0.25], ["Si", "8f", 0, 0.3835, 0.5354]], "relaxed_in": "r²SCAN", "starting_structure": "a calculated one from the Alexandria database"}, "ground_state": {"method": "r²SCAN", "program": "dft", "energy_above_hull_meV_per_atom": 0, "magnetic_order": "none"}, "notes_on_the_results": {"notes": ["The plasma frequency is 3.07 eV along a, 2.58 along c and 2.35 along b, with a root mean square of 2.68. On their own k-mesh, these sums have 0.42 states per eV and atom at the Fermi level.", "The resistivity times λ is 17.3 × 10⁻¹⁶ Ω m² along a, 25.4 along c and 27.5 along b, with a harmonic mean of 22.5."]}, "run_times": {"this_property": ["r²SCAN single point with band energies, 8 runs (18 atoms, 192 k-points): from 15 s (bands at 68 k-points) to 45 s (bands at 420 k-points) on 16 vCPUs (AMD EPYC), summing to 4.9 min.", "BoltzTraP2, band interpolation and Boltzmann transport, 4 runs (18 atoms, 9 bands): from 3 s (68 irreducible k-points) to 6 s (949 irreducible k-points) on 4 vCPUs (Intel Xeon), summing to 15 s.", "Together these used 79 vCPU-minutes."]}}